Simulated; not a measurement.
{"formula": "RbNa2Te2", "space_group": "P2_1/m", "property": "Bader charges", "method": {"name": "r²SCAN+rVV10, with Bader's analysis of the density", "program": "our DFT code", "known_error": "In our tests on over 100 crystals, our DFT code's and VASP's mean charges of an element differed by 0.01 e in the median, and by about 0.3 e at most, in perchlorates, where our DFT code's match a calculation with all the electrons."}, "notes": ["Sites are numbered by element in the order of the structure's list, and are given only where an element's atoms differ by 0.05 e or more.", "A Bader charge is not an oxidation state: in a salt it's usually smaller, and in an alloy it also counts how the atoms share the space.", "Our own script averages the atoms' charges, and gives any maximum of the density on a bond between two like atoms of a non-metal or metalloid to those atoms.", "Electrons between the atoms, as in an electride, count as an atom's unless the density has a maximum there.", "The values leave out spin–orbit coupling."], "structure": {"cell": {"a": 5.235, "b": 5.593, "c": 12.319, "beta": 95.6}, "sites": [["Rb", "2e", 0.2052, 0.25, 0.2731], ["Na", "2e", 0.3562, 0.25, 0.8746], ["Na", "2e", 0.7501, 0.25, 0.4978], ["Te", "2e", 0.28, 0.25, 0.6295], ["Te", "2e", 0.8951, 0.25, 0.0015]], "relaxed_in": "r²SCAN+rVV10", "starting_structure": "a calculated one from the Alexandria database"}, "values": {"mean_charges_e": {"Rb": 0.79, "Na": 0.82, "Te": -1.22}, "charges_of_unlike_sites_e": {"Te1": -1.6, "Te2": -0.83}, "mean_basin_volumes_Å3": {"Rb": 33.2, "Na": 11.1, "Te": 62.0}}, "ground_state": {"method": "r²SCAN+rVV10", "program": "our DFT code", "energy_above_hull_meV_per_atom": 62, "magnetic_order": "none"}, "run_times": {"this_property": ["Our DFT code, r²SCAN+rVV10 single point with Bader charges (10 atoms, 252 k-points): 26 s on 16 vCPUs (Intel Xeon)."]}}